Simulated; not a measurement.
{"subject": "Diffusion of one Co adatom on Zn(0001)", "series": ["Adatoms on Zn(0001), in which the adatom changes", "Co adatoms on metals' close-packed faces, in which the substrate's metal changes"], "substrate": "The cell has Zn₆₄ and one adatom, in 10.38 × 10.38 Å at 60°, and is 22.8 Å high. It was cut from the hcp crystal (a = 2.594 Å in r²SCAN+rVV10, and r²SCAN+rVV10's c/a of 1.881), with close-packed rows along x, and its lowest 32 atoms are held. The clean slab was relaxed in each semilocal method, also from one random shake, which found nothing lower by over 0.02 eV. No other reconstruction was tried, whatever the real face does.", "method": {"r²SCAN+rVV10": "Plane-wave PAW in the DFT code, with a cutoff of 510 eV (the middle of a smooth one), 3 × 3 k-points centred on Γ, Gaussian smearing of 0.15 eV extrapolated to zero, and a dipole correction. Spin is collinear, with a free moment. Each site and saddle is converged to 0.03 eV/Å on DFT's own forces, and each saddle's DFT curvature along its path is negative or nearly zero, unless a doubt says otherwise. Forces had an SCF tolerance of 1e-6 eV an atom, which is looser than the default. Each energy had the default, and the program's search for lower electronic states.", "PBEsol": "Converged in the same way at its own lattice constant (+0.1%), with a cutoff of 420 eV. r²SCAN+rVV10's points didn't give its barriers, so it had a search of its own, from those paths.", "RPBE": "Converged in the same way at its own lattice constant (+3.2%), with a cutoff of 420 eV. r²SCAN+rVV10's points didn't give its barriers, so it had a search of its own, from those paths.", "search": "The learned potential PET-OMat-S v1.0.0 and then PET-OMAD-S v1.0.0, corrected to this case's 41 r²SCAN+rVV10 points, proposed the structures. From 6 unlike places it found 4 sites and traced 5 paths between sites, and 2 exchanges with one surface atom, of which DFT followed the lowest if it came within about 0.6 eV of the hops. Every energy here is DFT's, but which sites a saddle joins, and the stability of each point in other directions, rest on that corrected potential.", "left_out": "The energies have no zero-point or thermal part, and no spin–orbit coupling. The cell is neutral, and the surface has no defects but those named."}, "known_errors": ["Against 87 measured barriers on flat faces, mostly of metals, r²SCAN+rVV10's median error is 26% (0.08 eV), more often too high than too low, which misses our mark of 20%. Between cases that share an adatom or a substrate and differ by over 0.1 eV, it has the right order in 169 of 186 pairs, with a mean error of 47% of the mean difference. The measurements have errors too, and those of different laboratories sometimes differ severalfold. On the 67 that all three have, the median errors are 25% in r²SCAN+rVV10, 26% in PBEsol and 19% in RPBE.", "Against 26 measured adsorption energies of metal atoms, nearly all on metals, r²SCAN+rVV10's median error is 26% (0.53 eV; always guessing the measured median gives 15%), and it binds too strongly in 21. That misses our mark of 10%.", "A harder search from other starts, begun on another potential, was made for 24 random cases of this sort. It changed none of 31 barriers by over 0.03 eV, and 2 more had a value in only one of the searches. Rearranged structures are only met by chance, and it met one over 0.1 eV below the usual search's lowest in 1 of those cases. In one its lowest site was 1.6 eV (20%) higher.", "In 15 random cases on flat metals, two more layers with a finer k-mesh and more vacuum changed barriers by a mean of 0.01 eV (2% of their mean size) and at most 0.03 eV, and adsorption energies by a mean of 0.04 eV (1% or less of their mean size) and at most 0.14 eV. In 1 case the larger cell gave no barrier. In one more the two cells' lowest sites were unlike structures, 2.8 eV apart.", "In 11 random cases on flat metals, a wider cell changed barriers by a mean of 0.01 eV (3% of their mean size) and at most 0.07 eV, and adsorption energies by a mean of 0.04 eV (1% of their mean size) and at most 0.11 eV. In one more the two cells' lowest sites were unlike structures, 1.1 eV apart."], "meanings": "An adsorption energy is from the clean slab and the free atom, and is negative where the atom binds. A barrier for hopping is the highest saddle on the lowest route that was found from the adatom's lowest site to a copy of it, less that site's energy. A structure counts as rearranged, and not as a site, if an atom of the slab has left its place, or if the adatom lies over 2 Å below where it would touch the slab from above (by covalent radii). In an exchange the adatom takes a surface atom's place, and that atom becomes the adatom. Its barrier also counts from the lowest site.", "doubts": ["Some of these results are doubtful; see the notes after them."], "energies_eV": {"barrier for hopping, in the easiest direction": {"r²SCAN+rVV10": 0.057, "PBEsol": 0.222, "RPBE": 0.27}, "barrier for exchange with a surface atom": {"r²SCAN+rVV10": 0.457, "PBEsol": 0.624, "RPBE": 0.489}, "adsorption energy": {"r²SCAN+rVV10": -2.209, "PBEsol": -3.051, "RPBE": -2.038}, "energy after an exchange, from the adatom's lowest site": {"r²SCAN+rVV10": -1.683}}, "not_found": ["The adsorption energy in the rearranged structure isn't given in r²SCAN+rVV10, as a structure that it uses has a whole endless row of the surface slid along, which only so small a cell allows."], "agreement_between_methods": ["The barrier for hopping spans 0.213 eV among these 3 methods, or 116% of their mean size.", "The adsorption energy spans 1.013 eV among these 3 methods, or 42% of their mean size.", "Of the easiest hop and exchange, the easiest hop is lower in r²SCAN+rVV10, PBEsol and RPBE.", "They agree on the sign of each energy that more than one of them gives."], "rates_per_second": {"about": "At 25, 100, 250 and 400 °C, for crossing one copy of that saddle from the site that its barrier counts from, by transition-state theory with no tunnelling or recrossing. Every method takes r²SCAN+rVV10's prefactors, which treat the adatom alone, on a held slab, as a quantum harmonic oscillator. The prefactors haven't been checked against measurements, and an error of 0.1 eV in a barrier changes a rate 49-fold at 25 °C and 5.6-fold at 400 °C.", "hopping, in the easiest direction": {"prefactor": "3.2e12, 3.2e12, 3.2e12, 3.2e12 (from vibrations of 2.7, 3.7 and 5.3 THz at the site, and 3.1 and 5.2 THz across the saddle)", "note": "The barrier is under 3 kT from 25 °C in r²SCAN+rVV10. The motion is then no longer by separate hops, and the rate is only a scale.", "r²SCAN+rVV10": "3.5e11, 5.5e11, 9.1e11, 1.2e12", "PBEsol": "5.7e8, 3.2e9, 2.3e10, 7.0e10", "RPBE": "8.8e7, 7.3e8, 8.1e9, 3.1e10", "fastest_over_slowest": "4.0e3, 7.5e2, 1.1e2, 39"}, "exchange with a surface atom": {"prefactor": "3.2e12, 3.2e12, 3.2e12, 3.2e12 (assumed to be that for hopping in the easiest direction, so these rates may be tenfold off or more)", "r²SCAN+rVV10": "6.1e4, 2.2e6, 1.3e8, 1.2e9", "PBEsol": "9.2e1, 1.2e4, 3.1e6, 6.8e7", "RPBE": "1.8e4, 8.0e5, 6.3e7, 7.0e8", "fastest_over_slowest": "6.7e2, 1.8e2, 41, 18"}}, "routes_in_r²SCAN+rVV10": {"barrier for hopping, in the easiest direction": "Routes of this height span the whole plane. On the corrected potential one of them has 3 moves, of 0.4, 0.6 and 1.7 Å, and advances by (-2.6, 0.0) Å.", "barrier for exchange with a surface atom": "On the corrected potential the Zn atom that is pushed out ends 1.3 Å from where the adatom was."}, "sites_and_saddles_in_r²SCAN+rVV10": {"lowest site": {"place": "0.2 Å from a bridge", "nearest_neighbours_A": "2 Zn at 2.36, 1 Zn at 2.50, 1 Zn at 2.79", "height_over_the_clean_slab's_outermost_atom_A": 1.67, "most_displaced_atom_of_the_slab": "Zn, by 0.29 Å", "adatom's_Bader_charge_e": 0.01, "adatom's_Hirshfeld_moment_muB": 2.17, "cell's_moment_muB": 2.26, "change_in_the_work_function_eV": -0.18, "atoms_around_the_adatom_A": "Co 0.00 0.00 0.00; Zn 0.50 -1.36 -1.87; Zn -0.93 1.11 -1.87; Zn 1.76 1.02 -1.45; Zn -2.09 -1.21 -1.40; Zn 3.06 -1.24 -1.62; Zn 0.46 3.27 -1.62; Zn -0.86 -3.52 -1.68; Zn -3.48 1.02 -1.68; Zn -0.86 -0.49 -4.06"}, "saddle of the hop": {"energy_over_the_lowest_site_eV": 0.057, "place": "an hcp hollow (above an atom of the second layer)", "nearest_neighbours_A": "2 Zn at 2.40, 1 Zn at 2.41", "height_over_the_clean_slab's_outermost_atom_A": 1.75, "most_displaced_atom_of_the_slab": "Zn, by 0.12 Å", "adatom's_Bader_charge_e": 0.01, "adatom's_Hirshfeld_moment_muB": 2.22, "cell's_moment_muB": 2.33, "change_in_the_work_function_eV": -0.18, "adatom's_rough_share_of_the_motion_along_the_path": 0.57, "atoms_around_the_adatom_A": "Co 0.00 0.00 0.00; Zn -0.04 1.57 -1.81; Zn 1.35 -0.83 -1.81; Zn -1.42 -0.83 -1.77; Zn 2.54 1.46 -1.63; Zn -2.63 1.47 -1.65; Zn -0.04 -3.02 -1.66; Zn -0.04 -0.03 -4.09"}, "saddle of the exchange": {"energy_over_the_lowest_site_eV": 0.457, "nearest_neighbours_A": "1 Zn at 2.28, 1 Zn at 2.35, 1 Zn at 2.39", "height_over_the_clean_slab's_outermost_atom_A": 1.43, "most_displaced_atom_of_the_slab": "Zn, by 1.73 Å, with its neighbours 1 Co at 2.28, 1 Zn at 2.46, 1 Zn at 2.49 Å", "adatom's_Bader_charge_e": 0.05, "adatom's_Hirshfeld_moment_muB": 1.92, "cell's_moment_muB": 1.85, "change_in_the_work_function_eV": 0.13, "adatom's_rough_share_of_the_motion_along_the_path": 0.4, "atoms_around_the_adatom_A": "Co 0.00 0.00 0.00; Zn 1.88 1.28 0.02; Zn -0.27 -1.59 -1.71; Zn -1.60 0.78 -1.59; Zn 2.22 -1.26 -1.07; Zn -0.13 2.83 -1.16; Zn -2.84 -1.49 -1.39; Zn 1.10 -0.71 -3.79; Zn -0.20 1.52 -3.76; Zn 3.74 0.80 -1.56; Zn 1.12 -3.70 -1.46"}, "end of the exchange": {"energy_over_the_lowest_site_eV": -1.683, "nearest_neighbours_A": "1 Zn at 2.29, 3 Zn at 2.53, 6 Zn at 2.56", "height_over_the_clean_slab's_outermost_atom_A": -0.34, "most_displaced_atom_of_the_slab": "Zn, by 1.95 Å, with its neighbours 1 Co at 2.29 Å", "place": "in the place of the atom that it pushed out", "adatom's_Bader_charge_e": -0.34, "adatom's_Hirshfeld_moment_muB": 0.77, "cell's_moment_muB": 0.72, "change_in_the_work_function_eV": 0.06, "atoms_around_the_adatom_A": "Co 0.00 0.00 0.00; Zn -0.02 -0.01 2.29; Zn -1.31 0.76 -2.03; Zn 1.31 0.76 -2.03; Zn 0.00 -1.51 -2.03; Zn 2.54 0.00 0.32; Zn -1.26 2.20 0.32; Zn 1.27 2.20 0.32; Zn 1.27 -2.19 0.32; Zn -2.54 0.00 0.32; Zn -1.27 -2.20 0.32; Zn -2.58 -1.49 -2.14; Zn 0.00 2.98 -2.14; Zn 2.58 -1.49 -2.14"}, "other site 1": {"energy_over_the_lowest_site_eV": 0.013, "place": "an fcc hollow (above no atom of the second layer)", "nearest_neighbours_A": "1 Zn at 2.38, 1 Zn at 2.39, 1 Zn at 2.40", "height_over_the_clean_slab's_outermost_atom_A": 1.7, "most_displaced_atom_of_the_slab": "Zn, by 0.15 Å", "adatom's_Bader_charge_e": 0.02, "adatom's_Hirshfeld_moment_muB": 2.19, "cell's_moment_muB": 2.26, "change_in_the_work_function_eV": -0.2, "atoms_around_the_adatom_A": "Co 0.00 0.00 0.00; Zn 1.35 0.79 -1.80; Zn -0.05 -1.62 -1.76; Zn -1.43 0.78 -1.76; Zn 2.54 -1.51 -1.58; Zn -0.05 2.97 -1.59; Zn -2.64 -1.52 -1.61"}, "other site 2": {"energy_over_the_lowest_site_eV": 0.107, "nearest_neighbours_A": "1 Zn at 2.23", "height_over_the_clean_slab's_outermost_atom_A": 1.45, "most_displaced_atom_of_the_slab": "Zn, by 0.78 Å", "adatom's_Bader_charge_e": 0.03, "adatom's_Hirshfeld_moment_muB": 2.16, "cell's_moment_muB": 2.45, "change_in_the_work_function_eV": -0.07, "atoms_around_the_adatom_A": "Co 0.00 0.00 0.00; Zn 0.00 0.01 -2.23; Zn -1.27 -2.21 -1.14; Zn 1.27 -2.21 -1.15; Zn -2.55 0.01 -1.14; Zn 2.55 0.01 -1.15; Zn -1.28 2.21 -1.15; Zn 1.28 2.21 -1.15"}, "rearranged structure": {"energy_over_the_lowest_site_eV": -0.729, "nearest_neighbours_A": "1 Zn at 2.54, 2 Zn at 2.55, 4 Zn at 2.56, 2 Zn at 2.57", "height_over_the_clean_slab's_outermost_atom_A": -0.32, "most_displaced_atom_of_the_slab": "Zn, by 2.77 Å, with its neighbours 1 Zn at 2.73, 1 Zn at 2.79, 1 Zn at 2.80 Å", "adatom's_Bader_charge_e": -0.11, "adatom's_Hirshfeld_moment_muB": 1.42, "cell's_moment_muB": 1.05, "change_in_the_work_function_eV": 0.21, "atoms_around_the_adatom_A": "Co 0.00 0.00 0.00; Zn 1.31 -0.75 -2.05; Zn 1.27 2.18 0.38; Zn -1.30 -0.75 -2.06; Zn -1.27 -2.19 0.33; Zn -2.54 0.00 0.33; Zn -1.27 2.20 0.34; Zn 1.27 -2.20 0.33; Zn 0.01 1.52 -2.07; Zn 2.55 0.00 0.33; Zn -2.58 1.50 -2.12; Zn 0.00 -2.99 -2.13; Zn 2.59 1.50 -2.16"}}, "in_the_other_searches": {"PBEsol": {"lowest site": {"nearest_neighbours_A": "1 Zn at 2.13", "size_of_the_adatom's_moment_muB": 0.0}, "saddle of the easiest hop": {"place": "a bridge", "nearest_neighbours_A": "2 Zn at 2.27, 1 Zn at 2.46, 1 Zn at 2.50", "size_of_the_adatom's_moment_muB": 1.3}}, "RPBE": {"lowest site": {"nearest_neighbours_A": "1 Zn at 2.20", "size_of_the_adatom's_moment_muB": 0.68}, "saddle of the easiest hop": {"place": "a bridge", "nearest_neighbours_A": "1 Zn at 2.37, 1 Zn at 2.39, 1 Zn at 2.52, 1 Zn at 2.64", "size_of_the_adatom's_moment_muB": 1.76}}}, "clean_surface": {"work_function_eV": {"r²SCAN+rVV10": 3.97, "PBEsol": 3.94, "RPBE": 3.68}, "top_layer's_d_band_centre_from_the_Fermi_level_eV": {"r²SCAN+rVV10": {"Zn": -7.55}}}, "free_atom": {"moment_muB": {"r²SCAN+rVV10": 3.0, "PBEsol": 3.0, "RPBE": 3.0}}, "notes_on_the_results": {"doubts": ["The search met a structure in which the atom has gone beneath the surface, or displaced or reacted with its atoms, and which is 0.73 eV lower in r²SCAN+rVV10, 1.24 eV lower in PBEsol and 1.17 eV lower in RPBE. So any barriers are those of a metastable adatom, and the barrier to that structure, which wasn't calculated, may be lower.", "The methods give the adatom unlike spins at its lowest site, with 2.2 μB in r²SCAN+rVV10, 0.0 μB in PBEsol and 0.7 μB in RPBE."]}, "run_times": ["r²SCAN+rVV10 relaxation of a bulk metal in the DFT code (2 atoms): 10 s on 8 vCPUs (AMD EPYC).", "r²SCAN+rVV10 relaxation of a clean slab (64 atoms): 138 s on 16 vCPUs (AMD EPYC).", "search for sites and paths on the learned potential PET-OMat-S v1.0.0 (65 atoms): 451 s on 8 vCPUs (AMD EPYC).", "r²SCAN+rVV10 single points that steer the search in the DFT code, 11 runs (65 atoms): 103 to 550 s each on 16 vCPUs (AMD EPYC, AMD EPYC 9755, Intel Xeon, Intel Xeon 6975P-C).", "search for sites and paths on the learned potential PET-OMAD-S v1.0.0, corrected to the DFT points so far, 9 runs (65 atoms): 179 to 434 s each on 8 vCPUs (AMD EPYC, Intel Xeon).", "r²SCAN+rVV10 points that settle a minimum, and its search for lower states, in the DFT code, 5 runs (65 atoms): 338 to 1,575 s each on 16 vCPUs (AMD EPYC, Intel Xeon).", "r²SCAN+rVV10 points that settle a saddle, and its search for lower states, in the DFT code, 4 runs (65 atoms): 504 to 1,373 s each on 16 vCPUs (AMD EPYC, Intel Xeon).", "r²SCAN+rVV10 single point of a clean slab, with the search for lower states, in the DFT code (64 atoms): 334 s on 16 vCPUs (AMD EPYC 9755).", "r²SCAN+rVV10 states of a free atom in the DFT code (1 atoms): 152 s on 8 vCPUs (AMD EPYC).", "r²SCAN+rVV10 single points for the adatom's vibrations in the DFT code, 2 runs (65 atoms): 482 to 1,394 s each on 16 vCPUs (AMD EPYC, Intel Xeon).", "PBEsol relaxation of a bulk metal in the DFT code (2 atoms): 8 s on 8 vCPUs (AMD EPYC).", "PBEsol relaxation of a clean slab, 2 runs (64 atoms): 14 to 156 s each on 16 vCPUs (AMD EPYC).", "PBEsol single point of a clean slab, with the search for lower states, in the DFT code (64 atoms): 84 s on 16 vCPUs (AMD EPYC).", "PBEsol states of a free atom in the DFT code (1 atoms): 26 s on 8 vCPUs (AMD EPYC).", "PBEsol points that settle a minimum, and its search for lower states, in the DFT code, 6 runs (65 atoms): 99 to 828 s each on 16 vCPUs (AMD EPYC, Intel Xeon).", "PBEsol points that settle a saddle, and its search for lower states, in the DFT code, 4 runs (65 atoms): 187 to 591 s each on 16 vCPUs (AMD EPYC, Intel Xeon).", "PBEsol single points that steer the search in the DFT code (65 atoms): 80 s on 16 vCPUs (AMD EPYC 9755).", "RPBE relaxation of a bulk metal in the DFT code (2 atoms): 8 s on 8 vCPUs (AMD EPYC).", "RPBE relaxation of a clean slab, 2 runs (64 atoms): 20 to 102 s each on 16 vCPUs (AMD EPYC, Intel Xeon).", "RPBE single point of a clean slab, with the search for lower states, in the DFT code (64 atoms): 134 s on 16 vCPUs (Intel Xeon).", "RPBE states of a free atom in the DFT code (1 atoms): 30 s on 8 vCPUs (AMD EPYC).", "RPBE points that settle a minimum, and its search for lower states, in the DFT code, 6 runs (65 atoms): 308 to 942 s each on 16 vCPUs (AMD EPYC, Intel Xeon).", "RPBE points that settle a saddle, and its search for lower states, in the DFT code, 4 runs (65 atoms): 224 to 432 s each on 16 vCPUs (AMD EPYC, Intel Xeon).", "search for sites and paths on the learned potential PET-OMat-S v1.0.0, corrected to the DFT points so far, 4 runs (65 atoms): 162 to 493 s each on 8 vCPUs (AMD EPYC).", "RPBE single points that steer the search in the DFT code (65 atoms): 109 s on 16 vCPUs (AMD EPYC)."]}